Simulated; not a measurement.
{"formula": "TlSbS2", "space_group": "P-1", "property": "the gap's shift by zero-point motion and by warming, and its slope", "method": {"name": "the gap with temperature, starting from the crystal as relaxed in r²SCAN+rVV10", "program": "VASP 6.6.1; our DFT code; the learned potential PET-OMAD", "settings": {"functional": "r2SCAN"}, "run_in": "r²SCAN", "in_general": "Second-order perturbation theory (Allen, Heine and Cardona, non-adiabatic) shifts the ground state's band edges by PBEsol's or r²SCAN's harmonic phonons, corrected for long polar waves. Thermal expansion comes from a learned potential, which relaxes the crystal itself, and its effect from the ground state's method. Anharmonicity, spin–orbit coupling and excitons are omitted. PBE's zero-point shifts mostly lie within 25% of measured ones (Miglio and others, 2020), and slopes are usually too gentle. A run that names no functional takes r²SCAN where the tool allows that for the crystal, and otherwise PBEsol. In our tests on 15 crystals, r²SCAN's zero-point shifts were 40% over measured ones at the median. PBEsol's shifts are ABINIT's or Quantum ESPRESSO 7.5's, with our own pseudopotentials. r²SCAN's are VASP's, from displaced supercells. Our scripts join the sums and work out α, the expansion, supercells' force constants and, outside ABINIT, the longest waves."}, "caution": "Some of these results are doubtful; see the notes after them.", "structure": {"cell": {"a": 6.148, "b": 6.319, "c": 11.78, "alpha": 101.37, "beta": 97.6, "gamma": 104.03}, "sites": [["Tl", "2i", 0.0606, 0.3087, 0.1613], ["Tl", "2i", 0.3987, 0.7169, 0.5841], ["Sb", "2i", 0.095, 0.2168, 0.6556], ["Sb", "2i", 0.468, 0.7854, 0.0939], ["S", "2i", 0.0877, 0.1824, 0.4058], ["S", "2i", 0.1271, 0.2134, 0.8803], ["S", "2i", 0.4863, 0.8125, 0.8613], ["S", "2i", 0.499, 0.7795, 0.3251]], "relaxed_in": "r²SCAN+rVV10", "starting_structure": "a measured one from the Crystallography Open Database"}, "values": {"zero-point_shift_of_the_gap_with_r²SCAN's_phonons_in_meV": null, "shift_of_the_gap_at_300_K_from_the_static_crystal's_with_r²SCAN's_phonons_in_meV": null, "change_of_the_gap_with_temperature_near_300_K_with_r²SCAN's_phonons_in_meV/K": null, "change_of_the_gap_with_temperature_near_300_K_at_a_fixed_lattice_with_r²SCAN's_phonons_in_meV/K": null, "zero-point_shift_of_the_gap_at_a_fixed_lattice_with_r²SCAN's_phonons_in_meV": null, "shift_of_the_gap_at_300_K_at_a_fixed_lattice_with_r²SCAN's_phonons_in_meV": null, "band_gap_at_300_K_with_r²SCAN's_phonons_in_eV": null, "Fröhlich_coupling_α_of_the_more_strongly_coupled_carrier_with_r²SCAN's_phonons": null}, "notes_on_the_results": {"notes": ["The gap with temperature, by the non-adiabatic theory of Allen, Heine and Cardona in VASP, with r²SCAN's electrons and harmonic phonons in the ground state's own cell: not settled. In r²SCAN a phonon branch is imaginary or nearly so between the wave vectors that were calculated. Either the crystal is close to a distortion or the interpolation fails, and harmonic averages can't be trusted. What was calculated follows, but may be far off, and counts as no value. Between the ground state's band edges this calculation has a gap of 1.53 eV.", "At a fixed lattice, zero-point motion moves the valence edge (at a point near k = (−0.43, 0.15, 0.15)) by +57 meV and the conduction edge (at a point near k = (−0.46, 0.06, 0.21)) by −96, and so the gap by −153. At 300 K these are +139, −188 and −327 meV.", "For comparison, the long-range field of polar phonons alone would bind a hole by 32 meV (α = 1.6, with ⟨√m⟩² = 0.52 electron masses), and an electron by 41 meV (α = 2, with ⟨√m⟩² = 0.83 electron masses). That is Fröhlich's αħω, with ε∞ = 9.2, ε₀ = 48.1 and a mean polar phonon of 21 meV. The Born charges and ε∞ are by perturbation theory in our DFT code, with r²SCAN.", "The phonons' mean energy is 17 meV. The atoms' root mean square displacements along one axis at 0 and 300 K are, in pm: S 6.0 and 15.4; Sb 4.7 and 16.3; Tl 4.7 and 17.5.", "The thermal expansion is left out, since in the learned potential PET-OMAD, which relaxes the structure in place of DFT, some modes change so steeply with strain that the approximation fails by 300 K, as it does near a soft mode or in a very anharmonic crystal. Taken at face value it gives a mean linear coefficient of 39.9 × 10⁻⁶/K.", "Without the expansion there are no totals. At a fixed lattice, the gap changes by −0.778 meV/K near 300 K. None of these shifts is settled.", "The phonons were calculated in one supercell, of 64 atoms and with one wave vector for its electrons, and interpolated to a mesh of 14×12×6, with a correction for longer polar waves. Halving that mesh moves the shifts at 0 and 300 K by 17 and 2 meV, and the slope by 0.06 meV/K. The sum's broadening, of 20 meV, makes the polar phonons' part of the slope a tenth or two too steep. The valence edge's shift was taken 0.08 Å⁻¹ from it, at the nearest point that the sums' meshes hold, which makes it less sure. The conduction edge's shift was taken 0.09 Å⁻¹ from it, at the nearest point that the sums' meshes hold, which makes it less sure. Some phonons come out imaginary or next to zero from the interpolation, and the imaginary ones are left out. Spin–orbit coupling is left out, which with Sb and Tl can change an edge and its shift.", "A second run, in a wider supercell, could outlast the 20 hours that a run is given here."]}, "run_times": {"this_calculation": ["Our DFT code, r²SCAN single point (16 atoms, 40 k-points): 48 s on 4 vCPUs (Intel Xeon).", "Our DFT code, r²SCAN DFPT permittivity and Born charges with their ground state (16 atoms, 40 k-points, further k-points of its own for the field's response): 91 s on 16 vCPUs (AMD EPYC).", "The learned potential PET-OMAD, relaxation, and quasi-harmonic phonons in supercells (16-atom unit cell): 2.5 min on 16 vCPUs (AMD EPYC).", "Our DFT code, r²SCAN+rVV10 single point with band energies, 2 runs (16 atoms, 24 k-points, bands at 1 k-point): 9 to 11 s each on 4 vCPUs (Intel Xeon).", "Our DFT code, r²SCAN+rVV10 single point with band energies, 3 runs (16 atoms, 24 k-points): from 5 s (bands at 15 k-points) to 7 s (bands at 30 k-points) on 16 vCPUs (AMD EPYC), summing to 18 s."]}}